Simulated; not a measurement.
{"formula": "Y3AgAu2In3", "space_group": "P-62m", "property": "electric field gradients and quadrupole couplings", "method": {"name": "r²SCAN", "program": "dft", "known_error": "These runs use's own PAW data, which differ from the ground state's."}, "notes": ["The gradients are for atoms at rest. Vzz is the tensor's principal value of largest size. A coupling is the size of eQVzz/h, for the isotope's tabulated quadrupole moment Q (Stone, IAEA, INDC(NDS)-0833, 2021).", "Spin–orbit coupling is left out, which can move the gradients at and beside Au and In. In our tests it moved some heavy elements' by next to nothing, and Bi's in Bi₂Se₃ by over half."], "caution": "Some of these results are doubtful; see the notes after them.", "values": {"sites": {"Y": {"Vzz_1e21_V_per_m2": -3.92, "asymmetry": 0.82}, "Ag": {"Vzz_1e21_V_per_m2": 4.85, "asymmetry": 0.0}, "Au": {"Vzz_1e21_V_per_m2": 15.8, "asymmetry": 0.0, "Vzz_axis": "along c", "isotope": "197Au", "quadrupole_coupling_size_MHz": 208, "highest_NQR_line_MHz": 104}, "In": {"Vzz_1e21_V_per_m2": -5.68, "asymmetry": 0.05, "isotope": "115In", "quadrupole_coupling_size_MHz": 106, "highest_NQR_line_MHz": 17.7}}}, "structure": {"cell": {"a": 7.769, "c": 3.934}, "sites": [["Y", "3f", 0.4079, 0, 0], ["Ag", "1a", 0, 0, 0], ["Au", "2d", "1/3", "2/3", 0.5], ["In", "3g", 0.7398, 0, 0.5]], "relaxed_in": "r²SCAN", "starting_structure": "a calculated one from the Open Quantum Materials Database"}, "ground_state": {"method": "r²SCAN", "program": "dft", "energy_above_hull_meV_per_atom": 0, "magnetic_order": "none"}, "notes_on_the_results": {"notes": ["At Au, a coarser mesh of k-points changes the gradient by 5%.", "By Löwdin's projections in the DFT code, Au's d orbitals hold 9.56 electrons, and dxy + dx²−y² − (dxz + dyz)/2 − dz² is −0.02, with z along the axis of Vzz. These counts move charge from anions to cations, so they compare only between sites with like neighbours, and to about 0.03 electron. A positive imbalance makes Vzz more positive, but uneven p orbitals, which aren't counted, often outweigh it.", "The gradient at Au is less sure than the known error says. Those of linear gold(I) were 11 to 38% too small, and those of square-planar gold(III) up to 1.9 mm/s off, most of all where the measured one is near zero.", "At Y, Ag and In, a coarser mesh of k-points may change the gradient by up to a quarter, or by 0.04 × 10²¹ V/m² where it is small.", "Where the asymmetry is near 1, Vzz's sign and axis say little."]}, "run_times": {"this_property": ["r²SCAN single point with electric field gradients (9 atoms, 2,541 k-points): 1.8 min on 4 vCPUs (Intel Xeon).", "r²SCAN single point with electric field gradients on a coarser k-mesh as a check (9 atoms, 1,024 k-points): 65 s on 4 vCPUs (Intel Xeon).", "r²SCAN single point (9 atoms, 637 k-points): 36 s on 4 vCPUs (AMD EPYC).", "Together these used 14 vCPU-minutes."]}}